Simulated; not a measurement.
{"formula": "BaPtO3", "space_group": "P6_3mc", "property": "spin–orbit splittings at the band edges", "method": {"name": "r²SCAN with spin–orbit coupling", "program": "dft", "known_error": "In our tests on 11 semiconductors with no atom heavier than tellurium, r²SCAN's split-off energies were typically 5% under the measured ones (in Carrier and Wei, arXiv:cond-mat/0403409), while its gaps are usually too narrow, and its spin splittings have had only one test against measurement (Sakano et al., arXiv:1205.3005)."}, "notes": ["The bands, and so the gap, were made self-consistent with spin–orbit coupling, with no atom moved.", "The remaining notes are on the crystal's structure and ground state.", "In our tests on compounds of Rh, Ir, Pd, Pt or Au with oxygen or a halogen, the gap in r²SCAN was typically 30 to 50% narrower than HSE06's, which may itself be too wide.", "With spin–orbit coupling a gap in r²SCAN is usually too narrow, so it needn't be nearer the real one than the gap without."], "caution": "The crystal's structure or ground state is in some doubt; see the notes after the results.", "values": {"r²SCAN_gap_without_the_coupling_eV": 2.4, "r²SCAN_gap_with_the_coupling_eV": 2.23, "valence_top_at": "M", "conduction_bottom_at": "H", "valence_spin_splitting_meV": 0, "valence_spin_splitting_coefficient_α_eV_Å": "under 0.05", "conduction_spin_splitting_meV": 0}, "structure": {"cell": {"a": 5.703, "c": 5.557}, "sites": [["Ba", "2b", "1/3", "2/3", 0], ["Pt", "2a", 0, 0, 0.1271], ["O", "6c", 0.1502, 0.8498, 0.3757]], "relaxed_in": "r²SCAN", "starting_structure": "a calculated one from the Alexandria database"}, "ground_state": {"method": "r²SCAN", "program": "dft", "energy_above_hull_meV_per_atom": 23, "magnetic_order": "none"}, "notes_on_the_results": {"notes": ["Without the coupling, neither edge is a threefold level that lies clear of the other bands, so no split-off energy is given.", "Spins at the valence edge: the band's two branches lie within 1 meV of each other. Near M they have no splitting that is linear in k, or one with a coefficient under 0.05 eV Å.", "Spins at the conduction edge: the band's two branches lie within 1 meV of each other. The edge is a valley away from the k-points at which time reversal makes them meet, so it has no linear coefficient. Of such points the band comes nearest to the edge at M, 13 meV higher, near which its branches part by 2αk, with α of 0.18 eV Å along [0 1 0] and next to nothing across it.", "The remaining notes are on the crystal's structure and ground state.", "The crystal lies 23 meV per atom above another structure of this formula, one built by analogy with a form of BaMnO₃, in space group P6_3cm."]}, "run_times": {"this_property": ["r²SCAN+SOC single point with band energies (10 atoms, 4×4×4 k-mesh, with a search for the band edges over many further k-points): 19 s on 16 vCPUs (AMD EPYC)."]}}